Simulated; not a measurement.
{"formula": "Sr2Fe2Ge2C", "space_group": "C2/m", "property": "relaxed structure and formation energy", "method": {"name": "r²SCAN", "program": "dft", "known_error": "On magnetic metals in our tests, it missed measured formation enthalpies by 0.08 eV per atom and volumes by 2% on average. Its competing phases and elements may have used any of our builds. Put on one zero, their energies agreed within 0.13 meV per atom in nine of ten, but about one magnetic run in fifty ended in another state."}, "notes": ["A learned potential took the relaxation's first steps, and DFT finished it. No distortion of lower symmetry was looked for, except any that an order of spins or orbitals brings, so the crystal may be unstable against one.", "The hull is built from a list of measured and predicted phases of these elements, in the same method. Most of those were relaxed by a learned potential and then loosely by DFT, which in a few left the potential's cell as it was.", "In our tests the cohesive energies of 22 transition metals missed by 0.4 eV per atom on average, and a compound carries its elements' errors in proportion.", "The states at the Fermi level are averaged over about 0.1 eV.", "Our list of phases has no other structure of this formula, so none was compared.", "r²SCAN puts the magnetic metals Cr, Fe and Co too low in energy beside many of their compounds, so one that has been made can seem unstable, most of all where that element is among its competing phases. In our tests, the formation energies of CoSb, Co₂P, Zr₂Co, HfCo₂, FeGe, FeSi and Cr₃Si lay about 0.1 to 0.2 eV per atom above measured ones, but those of Pt's alloys with Cr or Fe (CrPt₃, FePt, FePt₃ and Fe₃Pt) lay about as far below.", "r²SCAN can give a metal moments that are too large, or that the real one lacks, and can choose the wrong order."], "values": {"formation_energy_eV_per_atom": -0.264, "energy_above_hull_meV_per_atom": 149, "cohesive_energy_eV_per_atom": 4.31, "band_gap_eV": 0.0, "states_at_fermi_level_per_eV_per_atom": 0.5, "unenhanced_sommerfeld_coefficient_mJ_per_K2_per_mol_of_atoms": 1.17, "density_g_per_cm3": 5.34, "volume_Å3_per_atom": 19.73, "magnetic_order": "antiferromagnetic", "kind_of_order_is_decided_in_this_method": true, "net_moment_μB_per_formula_unit": 0.0, "dimensions_of_bonding": 3, "is_polar": false, "nearest_neighbours_Å": {"Fe–C": 1.79, "Fe–Ge": 2.4, "Sr–C": 2.82}, "neighbours": {"Sr": "2 C at 2.82 Å (96° apart), 5 Ge (1 at 3.16, 2 at 3.30 and 2 at 3.42 Å) and 5 Fe (2 at 3.22, 2 at 3.46 and 1 at 3.49 Å) [1 more Ge at 3.62 Å]", "Fe": "1 C at 1.79 Å, 3 Ge (2 at 2.40 and 1 at 2.42 Å), 2 Fe at 3.18 Å and 5 Sr (2 at 3.22, 2 at 3.46 and 1 at 3.49 Å)", "Ge": "3 Fe (2 at 2.40 and 1 at 2.42 Å) and 5 Sr (1 at 3.16, 2 at 3.30 and 2 at 3.42 Å) [1 more Sr at 3.62 Å]", "C": "2 Fe at 1.79 Å (180° apart) and 4 Sr at 2.82 Å [CFe₂Sr₄ octahedron, uneven bonds, angles 84 to 96°]"}, "shortest_distances_of_other_pairs_Å": {"Ge–Ge": 3.56, "Sr–Sr": 3.78}, "lowest_mixture_of_other_formulas": [{"formula": "SrGe", "space_group": "Cmcm", "share_of_atoms": 0.571, "formation_energy_eV_per_atom": -0.721, "structure_is_from": "the Materials Project"}, {"formula": "Fe", "share_of_atoms": 0.286}, {"formula": "C", "share_of_atoms": 0.143}], "energy_above_that_mixture_meV_per_atom": 149}, "structure": {"cell": {"a": 11.362, "b": 4.176, "c": 7.376, "beta": 127.9}, "sites": [["Sr", "4i", 0.4419, 0, 0.6988], ["Fe", "4i", 0.1844, 0, 0.0801], ["Ge", "4i", 0.188, 0, 0.7553], ["C", "2a", 0, 0, 0]], "relaxed_in": "r²SCAN", "before_relaxation": {"source": "a calculated one from the Alexandria database", "space_group": "C2/m", "cell": {"a": 11.136, "b": 4.133, "c": 7.387, "beta": 127.37}, "sites": [["Sr", "4i", 0.4422, 0, 0.6973], ["Fe", "4i", 0.1846, 0, 0.0757], ["Ge", "4i", 0.1925, 0, 0.7618], ["C", "2a", 0, 0, 0]]}}, "notes_on_the_results": {"notes": ["The formation energy is relative to fcc Sr (ferromagnetic in r²SCAN, unlike the real metal; the moments lower that metal by about 8 meV per Sr atom), ferromagnetic bcc Fe, diamond Ge and graphite."]}, "run_times": {"relaxation_and_ground_state": ["The learned potential PET-OMat, first guess at the structure, which DFT may not use (7 atoms): 10 s on 4 vCPUs (AMD EPYC).", "r²SCAN single point, 2 runs (7 atoms): 12 s (360 k-points, light settings) and 16 s (72 k-points, spin-polarised) on 4 vCPUs (AMD EPYC).", "r²SCAN single point, 29 runs: from 8 s (14 atoms, 180 k-points, spin-polarised, light settings) to 29 s (14 atoms, 384 k-points, spin-polarised) on 16 vCPUs (AMD EPYC), summing to 6.8 min.", "r²SCAN relaxation, 6 runs (spin-polarised): from 18 s (7 atoms, 288 k-points, 6 steps) to 34 s (14 atoms, 140 k-points, 8 steps) on 16 vCPUs (AMD EPYC), summing to 2.5 min.", "r²SCAN single point with band energies (7 atoms, 768 k-points, bands at 477 k-points, spin-polarised): 26 s on 16 vCPUs (AMD EPYC).", "Together these used 2.6 vCPU-hours."]}}